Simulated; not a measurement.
{"formula": "ZnCr2S4", "space_group": "Fd-3m", "property": "the optical frequencies, with the atoms that move in each", "method": {"name": "lattice dynamics at Γ, starting from the crystal as relaxed in LAK", "program": "VASP 6.6.1", "run_in": "LAK", "as_run": ["VASP calculated the vibrations at Γ from displacements in LAK, for the relaxed crystal, in its magnetic order."], "in_general": "The harmonic frequencies at the zone centre of the primitive cell are calculated in the ground state's own method and magnetic order, for a metal or an insulator. They leave out the longitudinal shift, anharmonicity and the rest of the zone, so they can't show that a crystal is stable. Against 15 or more crystals' measurements, r²SCAN's and HSE06's highest frequency was typically 2 or 3% off, more if soft. Our DFT code gives the force constants, or VASP the forces on displaced atoms, from which our own scripts take them. The scripts impose the crystal's symmetry and the acoustic sum rule, and find the modes."}, "notes": ["VASP calculated the vibrations at Γ from displacements in LAK, for the relaxed crystal, in its magnetic order."], "structure": {"origin_choice": 2, "cell": {"a": 10.134}, "sites": [["Zn", "8a", 0.125, 0.125, 0.125], ["Cr", "16d", 0.5, 0.5, 0.5], ["S", "32e", 0.2597, 0.2597, 0.2597]], "relaxed_in": "LAK", "starting_structure": "a measured one from the Crystallography Open Database"}, "values": {"lowest_optical_vibration_at_Γ_in_cm⁻¹": 130, "highest_vibration_at_Γ_without_the_longitudinal_shift_in_cm⁻¹": 378}, "notes_on_the_results": {"notes": ["Optical vibrations at Γ in cm⁻¹, each with the element that has the largest share of its kinetic energy: 130 (×3, 56% Zn), 132 (×3, 89% Zn), 141 (×3, 60% Cr), 209 (×2, 82% Cr), 240 (×3, 100% S), 246 (×3, 47% Cr), 253 (×2, 100% S), 284 (×3, 93% S), 298 (×3, 60% S), 305 (×2, 82% S), 305 (79% Cr), 321 (×3, 52% Cr), 334 (×3, 96% S), 360 (×3, 57% S), 369 (79% S), 378 (100% S). In a polar crystal these are the transverse frequencies.", "Each element's frequency in cm⁻¹, if one of its atoms moved in every primitive cell, all in step, with the other atoms held, as a root mean square over sites and directions: Zn 156, Cr 254 and S 283. The root mean square of all the frequencies at Γ, with the three acoustic ones as zero, is 260 cm⁻¹."]}, "run_times": {"this_calculation": ["VASP, LAK forces in one displaced cell for Γ phonons, 6 runs (14 atoms, 5×5×5 k-mesh, spin-polarised): 8.7 to 16 min each on 16 vCPUs (AMD EPYC), summing to 80 min."]}}